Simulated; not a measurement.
{"material": "amorphous Hf₇₉Ba₁₂Al₉ oxide", "family": "amorphous high-κ oxides", "design": {"base": "Hf", "second": "Ba", "second_percent": 12, "third": "Al", "third_percent": 9, "fourth": null, "fourth_percent": 0, "nitrogen": 0}, "nominal_atomic_percent": {"Al": 3.17, "Ba": 4.23, "Hf": 27.87, "O": 64.73}, "method": "One cell of this glass, which learned potentials quenched from the melt and DFT then relaxed. One cell's values scatter about the glass's. Springs kept the hot anions from pairing. So fast a quench leaves more disorder than a real glass has, and the composition may really crystallise or unmix. VASP then calculated the cells in r²SCAN+rVV10 at one k-point, without spin. A cell counts as relaxed if no force is over 0.15 eV/Å. A learned potential proposes how the ions follow a strain or a field, and directions in which it slides are pinned. That can leave one cell's modulus a fifth too high. The moduli are Voigt's averages, an upper bound. Neighbours are counted within 1.32 times the cation's usual distance to its three nearest anions, and their means are over the cations. The mean bond length averages each kind of bond's median. The formation energy is from the elements' crystals and molecules, whose runs had their own cutoff and k-meshes, with no correction. The electrons' responses are plain r²SCAN's. The spectrum is of independent electrons on a finer mesh, with the empty bands raised by HSE06's shift. Tauc's line is fitted where α is 30,000 to 200,000 per cm, and no gap is given where it ends well below the cells' lowest transitions. The index is at 633 nm, from ε∞ in a finite field, with that spectrum's dispersion.", "check_against_measurements": {"summary": "Against measurements on dense films and bulk glasses of oxides and oxynitrides, this method's mean error, and its root-mean-square error in a change, were: density 1% low and 5% (45 cases); Young's modulus 18% low and 21% (29 cases); index 1% high and 3% (34 cases); dielectric constant κ 3% low and 37% (76 cases); Tauc gap 13% low and 23% (31 cases, and 1 with no value). Over amorphous materials of all sorts, they were 1% high and 2% for 50 bond lengths, and 1% high and 13% for 53 coordination numbers. No formation energy or thermal conductivity was compared.", "properties": {"density": {"bar": "met", "least_change_taken_as_resolved": "12%"}, "Young's modulus": {"bar": "missed, with an error in a change of 21% (23% among films), against a bar of 11% and 64% for predicting no change", "least_change_taken_as_resolved": "26%"}, "refractive index": {"bar": "missed, with an error in a change of 4.1% among films, against a bar of 3.5% and 19% for predicting no change", "least_change_taken_as_resolved": "7%"}, "dielectric constant κ": {"bar": "missed, with an error in a change of 37% (45% among films), against a bar of 15% and 90% for predicting no change", "least_change_taken_as_resolved": "57%"}, "Tauc gap": {"bar": "missed, with an error in a change of 23%, against a bar of 9% and 39% for predicting no change", "least_change_taken_as_resolved": "26%"}, "mean bond length": {"bar": "missed, with an error in a change of 2.7% among films, against a bar of 2% and 22% for predicting no change", "least_change_taken_as_resolved": "4%"}, "mean coordination number": {"bar": "missed, with an error in a change of 13% (15% among films), against a bar of 10% and 69% for predicting no change", "least_change_taken_as_resolved": "17%"}}}, "atoms_in_the_cell": {"Al": 4, "Ba": 4, "Hf": 28, "O": 66}, "density_g_per_cm3": 8.023, "youngs_modulus_gpa": 110.34, "mean_coordination": 6.194, "mean_bond_length_angstrom": 2.171, "formation_energy_ev_per_atom": -3.625, "static_dielectric_constant": 16.175, "refractive_index": 1.971, "tauc_gap_ev": 5.508, "bulk_modulus_gpa": 108.162, "shear_modulus_gpa": 41.482, "electronic_dielectric_constant": 3.781, "hse06_gap_between_levels_at_gamma_ev": 5.133, "failures": [], "structure_from_the_learned_potential": {"cubic_cell_side_angstrom": 11.179, "positions_angstrom": {"Al": [[6.688, 1.89, 2.352], [7.328, 9.346, 6.824], [0.543, 3.513, 10.468], [9.443, 2.316, 3.811]], "Ba": [[6.001, 4.547, 3.646], [1.76, 2.71, 3.78], [8.546, 6.763, 9.967], [5.111, 0.198, 5.345]], "Hf": [[2.835, 0.332, 10.883], [10.201, 8.691, 7.507], [4.083, 9.064, 2.435], [2.99, 2.949, 8.467], [1.112, 0.525, 7.433], [2.01, 9.265, 5.478], [6.324, 1.488, 10.667], [3.849, 6.713, 0.021], [0.663, 6.595, 1.086], [10.85, 3.995, 6.914], [10.054, 11.059, 10.396], [6.838, 8.212, 3.672], [7.849, 5.966, 6.354], [5.068, 9.228, 9.363], [9.465, 8.431, 1.767], [6.779, 9.684, 0.689], [4.966, 5.498, 8.344], [10.228, 10.179, 4.347], [2.86, 5.949, 6.203], [1.815, 8.128, 8.897], [11.099, 6.42, 4.435], [3.913, 3.397, 0.381], [1.015, 9.704, 1.763], [9.714, 4.332, 1.752], [9.114, 2.838, 9.687], [6.842, 3.059, 7.373], [3.059, 6.19, 3.186], [9.239, 1.076, 6.54]], "O": [[1.453, 2.639, 7.088], [6.99, 2.897, 9.393], [0.279, 4.602, 0.621], [5.805, 2.825, 0.989], [2.883, 4.988, 7.977], [1.113, 10.111, 3.843], [4.357, 2.052, 10.023], [3.606, 5.148, 1.481], [2.938, 10.423, 1.501], [5.593, 1.976, 3.658], [2.091, 7.214, 4.67], [4.834, 3.391, 7.651], [8.206, 7.831, 7.31], [9.7, 9.587, 9.185], [2.532, 7.816, 7.077], [4.881, 7.218, 3.136], [11.172, 7.308, 8.549], [10.371, 0.89, 8.297], [2.631, 11.027, 6.287], [8.733, 4.121, 11.155], [7.256, 6.55, 4.611], [2.269, 3.625, 10.207], [0.87, 10.965, 0.055], [9.805, 5.695, 6.302], [10.853, 4.048, 8.985], [9.016, 0.699, 4.369], [1.15, 5.526, 2.885], [10.703, 2.809, 2.698], [8.338, 0.977, 10.19], [6.802, 8.662, 10.096], [8.953, 3.064, 7.617], [0.026, 7.812, 2.826], [8.126, 2.946, 2.747], [2.831, 1.916, 1.097], [4.707, 5.041, 10.366], [0.869, 9.682, 7.831], [2.995, 9.651, 9.733], [7.474, 7.956, 1.637], [5.924, 9.87, 7.746], [0.067, 8.482, 0.436], [10.375, 10.357, 2.304], [4.818, 6.218, 6.518], [2.497, 7.722, 1.766], [7.208, 1.251, 6.714], [8.788, 9.848, 0.424], [10.708, 2.071, 10.716], [10.138, 2.76, 5.436], [3.624, 9.407, 4.335], [4.829, 8.389, 0.518], [6.988, 0.575, 1.226], [1.963, 6.785, 10.563], [6.972, 5.349, 8.148], [3.453, 4.804, 4.538], [4.268, 7.305, 9.202], [11.094, 0.231, 5.813], [11.004, 8.433, 5.532], [8.898, 10.185, 6.517], [5.271, 10.867, 10.644], [2.196, 1.097, 9.07], [5.893, 9.818, 2.609], [9.702, 5.391, 3.494], [6.573, 9.262, 5.275], [8.817, 8.798, 3.703], [0.964, 5.052, 5.719], [7.216, 4.142, 5.773], [9.783, 6.457, 1.059]]}}, "structure_relaxed_by_dft": {"cubic_cell_side_angstrom": 11.157, "positions_angstrom": {"Al": [[6.678, 1.882, 2.337], [7.317, 9.34, 6.814], [0.548, 3.491, 10.461], [9.423, 2.319, 3.801]], "Ba": [[5.998, 4.554, 3.606], [1.752, 2.707, 3.791], [8.534, 6.74, 9.937], [5.097, 0.2, 5.329]], "Hf": [[2.834, 0.332, 10.87], [10.177, 8.674, 7.492], [4.074, 9.051, 2.442], [2.986, 2.938, 8.448], [1.098, 0.524, 7.427], [2.002, 9.245, 5.482], [6.308, 1.491, 10.639], [3.85, 6.704, 0.026], [0.666, 6.573, 1.079], [10.832, 3.984, 6.906], [10.026, 11.03, 10.425], [6.821, 8.206, 3.668], [7.831, 5.952, 6.332], [5.05, 9.214, 9.342], [9.442, 8.394, 1.766], [6.756, 9.658, 0.685], [4.953, 5.485, 8.332], [10.203, 10.163, 4.331], [2.855, 5.94, 6.19], [1.802, 8.103, 8.894], [11.082, 6.417, 4.434], [3.909, 3.399, 0.375], [1.013, 9.683, 1.764], [9.691, 4.319, 1.745], [9.098, 2.821, 9.657], [6.83, 3.066, 7.344], [3.054, 6.178, 3.183], [9.22, 1.078, 6.525]], "O": [[1.449, 2.638, 7.066], [6.985, 2.877, 9.361], [0.281, 4.587, 0.624], [5.799, 2.824, 0.982], [2.887, 4.981, 7.967], [1.108, 10.08, 3.836], [4.347, 2.047, 9.998], [3.597, 5.136, 1.479], [2.934, 10.408, 1.503], [5.573, 1.983, 3.637], [2.084, 7.204, 4.661], [4.825, 3.375, 7.633], [8.179, 7.82, 7.297], [9.689, 9.603, 9.155], [2.518, 7.796, 7.067], [4.874, 7.209, 3.127], [11.13, 7.292, 8.559], [10.348, 0.929, 8.274], [2.625, 11.014, 6.282], [8.708, 4.109, 11.128], [7.233, 6.542, 4.595], [2.269, 3.624, 10.185], [0.871, 10.936, 0.055], [9.792, 5.69, 6.298], [10.841, 4.019, 8.976], [8.996, 0.703, 4.351], [1.151, 5.514, 2.88], [10.687, 2.802, 2.692], [8.321, 0.968, 10.186], [6.788, 8.639, 10.065], [8.934, 3.075, 7.59], [0.036, 7.8, 2.811], [8.11, 2.947, 2.73], [2.82, 1.92, 1.093], [4.716, 5.033, 10.351], [0.869, 9.657, 7.807], [2.978, 9.622, 9.726], [7.449, 7.926, 1.64], [5.907, 9.864, 7.728], [0.064, 8.459, 0.428], [10.348, 10.342, 2.29], [4.82, 6.221, 6.509], [2.501, 7.708, 1.764], [7.193, 1.244, 6.71], [8.769, 9.803, 0.423], [10.684, 2.056, 10.722], [10.124, 2.755, 5.422], [3.621, 9.38, 4.344], [4.829, 8.379, 0.519], [6.97, 0.566, 1.22], [1.962, 6.767, 10.549], [6.964, 5.314, 8.12], [3.461, 4.796, 4.536], [4.251, 7.29, 9.189], [11.074, 0.229, 5.796], [10.984, 8.415, 5.523], [8.889, 10.166, 6.498], [5.253, 10.845, 10.615], [2.183, 1.093, 9.061], [5.88, 9.807, 2.608], [9.683, 5.395, 3.486], [6.568, 9.268, 5.265], [8.811, 8.765, 3.701], [0.969, 5.046, 5.712], [7.218, 4.13, 5.731], [9.764, 6.432, 1.055]]}}, "run_times": ["melt and quench on the learned potential PET-MAD-S 1.6 (with VASP's single points, to correct its pressure), 6 runs (97 to 102 atoms): 4,126 to 6,761 s each on 4 vCPUs (AMD EPYC, Intel Xeon).", "r²SCAN+rVV10 relaxation in VASP, 6 runs (97 to 102 atoms): 320 to 1,009 s each on 16 vCPUs (AMD EPYC, Intel Xeon).", "r²SCAN response to a field in VASP, 4 runs (97 to 102 atoms): 936 to 2,344 s each on 16 vCPUs (AMD EPYC, Intel Xeon).", "r²SCAN+rVV10 force constants in VASP, 4 runs (97 to 102 atoms): 628 to 1,338 s each on 16 vCPUs (AMD EPYC).", "r²SCAN+rVV10 elastic constants in VASP, 6 runs (97 to 102 atoms): 960 to 1,718 s each on 16 vCPUs (AMD EPYC, Intel Xeon).", "HSE06 levels in VASP, 4 runs (97 to 102 atoms): 270 to 395 s each on 16 vCPUs (AMD EPYC).", "r²SCAN optical spectrum in VASP, 4 runs (97 to 102 atoms): 654 to 1,314 s each on 16 vCPUs (AMD EPYC)."]}